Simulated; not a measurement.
{"formula": "NaGaH3BP2O10", "space_group": "C2/c", "property": "electronic permittivity and Born charges", "method": {"name": "HSE06 perturbation theory, with the ions held, on the structure from r²SCAN", "program": "dft", "known_error": "In our tests of HSE06 on 19 crystals without moments, the electronic permittivity was typically 2% from the measured one, and at worst 35% too low, but no tested crystal was molecular or hydrogen-bonded."}, "notes": ["The indices and the reflectance, at normal incidence, hold well below the gap and above the vibrations, and the polarisability is by Clausius and Mossotti's relation. A single permittivity is a mean over directions, and the single index and the reflectance follow from the mean electronic permittivity. The principal indices are listed lowest first, and the birefringence is their spread.", "Tensors have x along a and y in the plane of a and b, and a Born tensor is that of the atom at its site's listed position, with a row for each direction of the field. An element's sites are numbered in the structure's order.", "The remaining notes are on the crystal's structure and ground state.", "The gap in r²SCAN is typically 20 to 30% too narrow, by our tests."], "caution": "Some of these results are doubtful; see the notes after them.", "structure": {"cell": {"a": 10.395, "b": 8.114, "c": 9.074, "beta": 116.5}, "sites": [["Na", "4e", 0, 0.1351, 0.25], ["Ga", "4c", 0.25, 0.25, 0], ["H", "4d", 0.25, 0.25, 0.5], ["H", "8f", -0.0099, 0.3181, 0.9272], ["B", "4e", 0, 0.5298, 0.25], ["P", "8f", 0.2224, 0.0666, 0.6778], ["O", "8f", 0.0621, 0.3703, 0.9013], ["O", "8f", 0.1108, 0.4205, 0.2484], ["O", "8f", 0.1619, 0.1995, 0.5413], ["O", "8f", 0.1719, 0.1064, 0.11], ["O", "8f", 0.1743, 0.0983, 0.8105]], "relaxed_in": "r²SCAN", "starting_structure": "a measured one from the Crystallography Open Database"}, "values": {"electronic_permittivity": 2.57, "refractive_index": 1.6, "principal_refractive_indices": [1.578, 1.603, 1.624], "birefringence": 0.045, "reflectance_below_the_gap": 0.054, "electronic_polarisability_Å3_per_formula_unit": 14.0, "electronic_permittivity_tensor": [[2.6, 0, -0.06], [0, 2.57, 0], [-0.06, 0, 2.53]], "born_charges_e": [{"site": "Na", "mean": 1.17, "tensor": [[1.25, 0, 0.03], [0, 1.14, 0], [0.02, 0, 1.12]]}, {"site": "Ga", "mean": 3.34, "tensor": [[2.93, -0.48, -0.28], [0.28, 3.46, -0.16], [0.02, 0, 3.64]]}, {"site": "H1", "mean": 1.06, "tensor": [[1.71, 0.65, -0.54], [1.09, 0.77, -0.41], [-1.11, -0.48, 0.7]]}, {"site": "H2", "mean": 0.59, "tensor": [[0.79, 0.24, -0.09], [0.22, 0.54, -0.02], [-0.06, -0.01, 0.44]]}, {"site": "B", "mean": 2.53, "tensor": [[2.79, 0, 0.26], [0, 2.38, 0], [0.3, 0, 2.4]]}, {"site": "P", "mean": 3.53, "tensor": [[3.35, -0.14, -0.15], [-0.39, 3.72, 0.06], [-0.2, 0.12, 3.51]]}, {"site": "O1", "mean": -1.43, "tensor": [[-1.4, 0.13, -0.14], [0.02, -1.29, 0.49], [-0.15, 0.48, -1.59]]}, {"site": "O2", "mean": -1.66, "tensor": [[-2.53, 0.47, -0.4], [0.53, -1.33, 0.05], [-0.47, 0.03, -1.12]]}, {"site": "O3", "mean": -1.74, "tensor": [[-1.78, -0.14, 0.28], [-0.36, -1.75, 0.67], [0.57, 0.68, -1.7]]}, {"site": "O4", "mean": -1.67, "tensor": [[-1.27, -0.06, 0.13], [-0.17, -2.33, 0.54], [0.12, 0.57, -1.4]]}, {"site": "O5", "mean": -1.67, "tensor": [[-1.49, 0.23, 0.64], [0.2, -1.44, -0.47], [0.58, -0.43, -2.08]]}]}, "ground_state": {"method": "r²SCAN", "program": "dft", "energy_above_hull_meV_per_atom": 0, "magnetic_order": "none"}, "notes_on_the_results": {"notes": ["The structure's stability wasn't tested in HSE06. In r²SCAN a vibration at Γ is imaginary, at 563i cm⁻¹.", "The remaining notes are on the crystal's structure and ground state.", "Learned potentials relaxed some other structures of this formula and put them higher, and DFT didn't calculate them, so one may still be lower."]}, "run_times": {"this_property": ["HSE06 single point (36 atoms, 9 k-points): 17 s on 16 vCPUs (Intel Xeon).", "HSE06 DFPT permittivity and Born charges with their ground state (36 atoms, 9 k-points, further k-points of its own for the field's response): 60 s on 16 vCPUs (AMD EPYC).", "Together these used 21 vCPU-minutes."]}}